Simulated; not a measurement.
{"title": "Selective deposition: the packing of a layer of BuSH [butanethiol] on amorphous InGaZnO₄ with 6.9 OH per nm²", "series": [{"series": "Selective deposition: a layer of BuSH [butanethiol] on each surface", "what_changes": "the surface"}, {"series": "Selective deposition: a layer of each inhibitor on amorphous InGaZnO₄ with 6.9 OH per nm²", "what_changes": "the inhibitor"}], "layer": "a layer of C₄H₉S from BuSH, held by S–Ga bonds, in place of some of the face's OH", "equation": "BuSH + OH* → C₄H₉S* + H₂O", "notation": "A star marks what is bound to the surface.", "method": {"slab": "The slab was cut from a glass that the learned potential PET-MAD-S 1.6 quenched from the melt, and that r²SCAN+rVV10 relaxed to zero stress. Its lower part is held, and carries three split water molecules. That potential placed the water, and annealed the slab, and r²SCAN+rVV10 then chose among several forms. For this record DFT relaxed all but the 49 held atoms of the slab's 105 (Ga₁₂In₁₂Zn₁₂H₁₄O₅₅), in a periodic cell of 10.83 by 10.76 Å at 88° (1.16 nm²) that is 32.5 Å high.", "dft": "Plane-wave PAW DFT, with a cutoff of 540 eV (around which the plane waves fade out), the Γ point alone, Gaussian smearing of 0.01 eV and a dipole correction. Each gas is one molecule in a box, at the same cutoff. Structures were converged on r²SCAN+rVV10's own forces, nearly always to 0.04 eV/Å, and to 0.1 unless a doubt says otherwise, by our optimiser, in which a learned potential only chooses the next point. Each energy is then a single point with a search for lower electronic states, magnetic ones included. The values in HSE06-D3(BJ), optB88-vdW and rev-vdW-DF2 are such single points on r²SCAN+rVV10's structures, and not those methods' own minima or saddles.", "form": "Its form is the product of a first reaction on the clean face: condensation of its S–H with the face's O–H group. Our rule on r²SCAN+rVV10's rates picked it as the likeliest to last, of the forms that were calculated.", "search": "Molecules were added one at a time, from 549 starts in all, which the potential PET-MAD (PET-MAD-S 1.6, learned from r²SCAN without spin), with D3(BJ) added, relaxed and ranked. In that search each took the lowest site that was left, and the earlier ones kept theirs, though DFT may have preferred other sites at each coverage. The best were also annealed from 450 K with a second learned potential. At each listed coverage DFT took a few steps from the best few of each search, and relaxed the lowest. A lower packing may exist.", "lower_forms": "In r²SCAN+rVV10, the search for a precursor's reactions on this layer found the cell with 5 molecules 0.17 eV lower, the cell with 6 molecules 0.08 eV lower and the layer with a hole 0.17 eV lower. DFT relaxed each such form, in which molecules or protons have moved. The energies below are the lowest forms', but the structures, their other properties and the run times are the first search's."}, "known_errors": ["This method's transition states missed our check against measurements: r²SCAN+rVV10 put 18 of 19, mostly of small molecules on silicon and metals, lower against the gas than experiments do, and was off by 0.38 eV on average (76% of their mean size, or 3.7 decades in a rate at 250 °C), and rev-vdW-DF2 by 0.30 eV (59%). A second check judged r²SCAN+rVV10's mean errors by pass marks that we fixed beforehand. Its measurements are mostly of small molecules, and its desorptions mostly of weakly bound ones, near 200 K. The 55 free-energy barriers to desorption from metals were 22% off, mostly too high, which passes, but is no better than guessing one value for all (rev-vdW-DF2 was 30% off, mostly too low, and misses). Without Au and Ag r²SCAN+rVV10's error is 32%, which would miss. The 31 on bare oxides and graphite were 18% off, which passes (rev-vdW-DF2 was 29% off, and misses). The 20 prefactors of desorption were 1.5 decades off, mostly too high, which only just passes, but is no better than guessing one value for all. The 16 free-energy barriers to a first reaction on metals were 26% off, mostly too low, which misses (rev-vdW-DF2 was 26% off, mostly too low, and misses). The 14 free-energy barriers to a layer's decomposition on metals were 51% off, mostly too high, which misses, and is no better than guessing one value for all (rev-vdW-DF2 was 50% off, and misses). The worst was four times too high, in a perfect layer that left its fragments no free site, and 3 more layers gave no value. The 10 chances that a precursor reacts at a collision were 4.2 decades off, too high in 8, which misses, and is no better than guessing one value for all (rev-vdW-DF2 was 4.0 decades off, too high in 8, and misses). About half of those references are our estimates from the dose that saturates a face, whereas the calculation is for its best site. The 12 chances that H₂ or CH₄ reacts at a collision with a metal were 1.6 decades off, too high in 12, which passes (rev-vdW-DF2 was 1.0 decades off, too high in 10, and passes). The 43 full layers' densities were 27% off, which misses. On metals the outcome was right for 42 of 43 molecules that react on heating, and 18 of 27 that leave whole, which misses. Another 5 of its slowest cases hadn't ended. No rate was checked for a precursor of Mo, Ru or Hf, on a native oxide, or for any precursor on a layer.", "Of 30 random early layers that were searched again, twice as hard and from another seed, 28 (nine on conductors) were compared in r²SCAN+rVV10, as the other two had since been given another form. The full layer's count changed in 10 (36%), by one molecule in seven and by two in three, so its density is rough. At the same coverage the mean energy of adding moved by 0.05 eV on average (4% of its mean size), either way. The first molecule's moved by over 0.1 eV in five, and by 0.69 eV (32%) at most.", "This is one patch of 1.2 nm² of one glass, whose sites differ from each other and from other patches'.", "Every molecule takes one form, that of the first on the clean face, and counts only if it lies about as close to the face as that. Later reactions, such as further bonds to the face or cross-links, are left out, as are the barriers to adding each molecule. The cell holds a whole number of molecules, so the density comes in steps of 0.86 per nm². A real layer has disorder and gaps that so small a cell can't show.", "Energies are electronic ones, extrapolated to no smearing, with no zero-point, thermal or entropy terms and no spin–orbit coupling. They hold for this slab and coverage, and the slab's size wasn't varied for this case.", "These are calculated steps on ideal slabs, and no forecast of whether or where a film grows, even where the methods agree. A rule that we built on such steps called 22 of 50 published cases of selective deposition rightly (44%), where always saying “no selectivity” gets 25.", "The InGaZnO₄ slab isn't in its lowest form. The values here count from the slab as it was prepared, unless they say otherwise."], "coverages": {"about": "An energy of adding is the equation's, for each molecule that was added since the row before, and is negative where that is favourable. Heights are those of each molecule's top atom above the clean face's four highest heavy atoms. The hidden share and the widest opening (a circle's diameter) are of the molecules' van der Waals spheres, seen from straight above. The spacing is the mean distance to the nearest molecule's foot. Charges are Bader's, for each molecule's largest fragment. All but the energies are r²SCAN+rVV10's.", "in_order": [{"molecules": 0, "per_nm2": 0.0, "protons_on_the_face": {"O–H": 8}, "dipole_e_Å": -0.33, "levels_from_the_vacuum_eV": {"highest_filled": -5.87, "lowest_empty": -3.96}}, {"molecules": 1, "per_nm2": 0.9, "energy_of_adding_eV": {"r²SCAN+rVV10": -0.8, "rev-vdW-DF2": -0.75, "optB88-vdW": -0.9, "HSE06-D3(BJ)": -0.96}, "bonds_to_the_face": {"S–Ga": {"for_each_molecule": 1.0, "mean_Å": 2.23}}, "heights_Å": [2.5], "spacing_Å": 10.8, "hidden_share": 0.29, "widest_opening_Å": 7.3, "charge_e": -0.48, "protons_on_the_face": {"O–H": 7}, "dipole_e_Å": -0.32, "levels_from_the_vacuum_eV": {"highest_filled": -5.82, "lowest_empty": -3.94}}, {"molecules": 2, "per_nm2": 1.7, "bonds_to_the_face": {"S–Ga": {"for_each_molecule": 1.0, "mean_Å": 2.25}, "S–In": {"for_each_molecule": 0.5, "mean_Å": 2.62}}, "heights_Å": [2.5, 3.6], "spacing_Å": 5.0, "hidden_share": 0.54, "widest_opening_Å": 4.2, "charge_e": -0.43, "protons_on_the_face": {"O–H": 6}, "dipole_e_Å": -0.28, "levels_from_the_vacuum_eV": {"highest_filled": -5.77, "lowest_empty": -3.85}}, {"molecules": 3, "per_nm2": 2.6, "bonds_to_the_face": {"S–Ga": {"for_each_molecule": 1.0, "mean_Å": 2.24}, "S–In": {"for_each_molecule": 0.3, "mean_Å": 2.62}}, "heights_Å": [3.3, 3.5, 4.7], "spacing_Å": 4.0, "hidden_share": 0.75, "widest_opening_Å": 3.7, "charge_e": -0.44, "protons_on_the_face": {"O–H": 5}, "dipole_e_Å": -0.17, "levels_from_the_vacuum_eV": {"highest_filled": -5.6, "lowest_empty": -3.67}}, {"molecules": 4, "per_nm2": 3.4, "bonds_to_the_face": {"S–Ga": {"for_each_molecule": 0.8, "mean_Å": 2.23}, "S–In": {"for_each_molecule": 0.5, "mean_Å": 2.56}, "S–Zn": {"for_each_molecule": 0.2, "mean_Å": 2.71}}, "heights_Å": [3.5, 4.1, 4.3, 4.9], "spacing_Å": 3.9, "hidden_share": 0.91, "widest_opening_Å": 1.6, "charge_e": -0.45, "protons_on_the_face": {"O–H": 4}, "dipole_e_Å": -0.15, "levels_from_the_vacuum_eV": {"highest_filled": -5.4, "lowest_empty": -3.63}}, {"molecules": 5, "per_nm2": 4.3, "energy_of_adding": "In r²SCAN+rVV10 it's -0.18 eV between the first search's packings, and -0.35 between the lowest forms found. What lowered one of the two cells may lower the other too, so it probably lies between those.", "bonds_to_the_face": {"S–Ga": {"for_each_molecule": 0.6, "mean_Å": 2.22}, "S–In": {"for_each_molecule": 0.4, "mean_Å": 2.6}, "S–Zn": {"for_each_molecule": 0.4, "mean_Å": 2.28}}, "heights_Å": [4.3, 5.3, 5.3, 5.4, 6.7], "spacing_Å": 3.1, "hidden_share": 0.89, "widest_opening_Å": 1.9, "charge_e": -0.43, "protons_on_the_face": {"O–H": 3}, "dipole_e_Å": -0.38, "levels_from_the_vacuum_eV": {"highest_filled": -4.99, "lowest_empty": -3.98}}, {"molecules": 6, "per_nm2": 5.2, "is": "the full layer", "bonds_to_the_face": {"S–Ga": {"for_each_molecule": 0.5, "mean_Å": 2.2}, "S–In": {"for_each_molecule": 0.3, "mean_Å": 2.65}, "S–Zn": {"for_each_molecule": 0.7, "mean_Å": 2.26}}, "heights_Å": [4.3, 5.0, 5.2, 5.6, 6.3, 6.7], "spacing_Å": 3.0, "hidden_share": 0.97, "widest_opening_Å": 1.3, "charge_e": -0.42, "protons_on_the_face": {"O–H": 2}, "dipole_e_Å": -0.29, "levels_from_the_vacuum_eV": {"highest_filled": -4.68, "lowest_empty": -3.83}}, {"molecules": 7, "per_nm2": 6.0, "is": "one more than the full layer", "bonds_to_the_face": {"S–Ga": {"for_each_molecule": 0.7, "mean_Å": 2.3}, "S–In": {"for_each_molecule": 0.3, "mean_Å": 2.56}, "S–Zn": {"for_each_molecule": 0.6, "mean_Å": 2.29}}, "heights_Å": [4.3, 5.0, 5.5, 5.7, 6.4, 7.0, 7.2], "spacing_Å": 3.2, "hidden_share": 0.98, "widest_opening_Å": 0.8, "charge_e": -0.43, "protons_on_the_face": {"O–H": 1}, "dipole_e_Å": -0.22, "levels_from_the_vacuum_eV": {"highest_filled": -5.04, "lowest_empty": -3.72}}]}, "full_layer": {"criterion": "By our own criterion the layer is full once further molecules would each gain over 1.0 eV less than the first, on average. That includes 0.2 eV, as its first molecule lies deeper than in the separate calculation on the clean face. The rest is, roughly and within bounds of our own, how much more weakly a molecule could bind and still be taken up and stay at 200 °C.", "molecules": 6, "per_nm2": 5.2, "count_by_each_method_among_the_listed_coverages": {"r²SCAN+rVV10": 6, "rev-vdW-DF2": 6, "optB88-vdW": 6, "HSE06-D3(BJ)": 6}}, "values": [{"quantity": "the energy of adding the first molecule", "eV": {"r²SCAN+rVV10": -0.8, "rev-vdW-DF2": -0.75, "optB88-vdW": -0.9, "HSE06-D3(BJ)": -0.96}, "agreement": "The slab's 4 methods with dispersion agree on the sign, and span 0.21 eV, or 26% of r²SCAN+rVV10's value."}, {"quantity": "the mean energy of adding a molecule, up to the full layer", "eV": {"r²SCAN+rVV10": -0.48, "rev-vdW-DF2": -0.49, "optB88-vdW": -0.62, "HSE06-D3(BJ)": -0.67}, "agreement": "The slab's 4 methods with dispersion agree on the sign, and span 0.19 eV, or 40% of r²SCAN+rVV10's value."}], "structure": {"about": "The full layer as r²SCAN+rVV10 relaxed it, in Å, without the hydrogens on carbon. The vacuum lies along +z.", "cell_in_the_plane": [[10.83, 0.0], [0.32, 10.75]], "molecules": ["C 6.90 12.17 21.28; C 6.26 11.39 20.14; C 6.69 11.90 18.77; C 6.01 11.19 17.62; S 6.42 9.39 17.49", "C 4.14 4.54 21.71; C 3.57 4.89 20.34; C 4.07 3.95 19.24; C 3.48 4.32 17.89; S 3.44 2.90 16.73", "C 8.77 4.65 21.87; C 7.98 5.61 20.99; C 7.80 5.13 19.55; C 6.92 6.11 18.79; S 6.50 5.61 17.07", "C 1.73 12.18 23.38; C 1.60 12.85 22.02; C 0.34 12.42 21.28; C 0.22 13.03 19.89; S 1.60 12.47 18.84", "C 3.09 9.22 20.95; C 3.59 8.88 19.55; C 2.53 8.24 18.67; C 3.00 7.91 17.27; S 3.31 9.44 16.28", "C 9.95 -2.71 22.62; C 9.17 -1.85 21.62; C 9.80 -1.88 20.23; C 9.04 -0.97 19.29; S 9.96 -0.64 17.74"], "atoms_of_the_face_that_they_are_bonded_to": "Zn 4.05 8.77 14.23; Zn 9.04 0.71 16.14; In 0.62 2.57 16.64; Ga 4.59 3.26 14.85; Zn 10.06 8.50 16.23; Zn 1.58 10.16 15.03; Ga 8.22 6.43 16.00; Ga 7.03 9.37 15.38"}, "run_times": ["search for a layer's packing with the learned potential PET-MAD and D3(BJ), 8 runs (119 to 217 atoms): 289 to 1,094 s each on 32 vCPUs (AMD EPYC).", "r²SCAN+rVV10 relaxation, with the learned potential PET-MAD choosing the steps, 4 runs (105 to 177 atoms): 26 to 109 s each on 16 vCPUs (AMD EPYC).", "r²SCAN+rVV10 single point, with a search for lower electronic states, 10 runs (105 to 189 atoms): 64 to 287 s each on 16 vCPUs (AMD EPYC, Intel Xeon).", "anneals by molecular dynamics, and relaxations with a learned potential, and not DFT, 7 runs (117 to 189 atoms): 44 to 78 s each on one shared H100.", "r²SCAN+rVV10 start of a relaxation, with the learned potential PET-MAD choosing the steps, 35 runs (117 to 189 atoms): 44 to 502 s each on 16 vCPUs (AMD EPYC, Intel Xeon).", "r²SCAN+rVV10 relaxation of a molecule in the DFT code, with the learned potential PET-MAD choosing the steps, 2 runs (3 to 15 atoms): 20 to 24 s each on 8 vCPUs (AMD EPYC, Intel Xeon).", "r²SCAN+rVV10 single point of a molecule in the DFT code, with a search for lower electronic states, 2 runs (3 to 15 atoms): 27 to 28 s each on 8 vCPUs (AMD EPYC, Intel Xeon).", "search for a layer's weakest molecule with the learned potential PET-MAD and D3(BJ) (189 atoms): 154 s on 16 vCPUs (Intel Xeon).", "rev-vdW-DF2 single point, with a search for lower electronic states, 8 runs (105 to 189 atoms): 46 to 218 s each on 16 vCPUs (AMD EPYC, Intel Xeon).", "optB88-vdW single point, with a search for lower electronic states, 8 runs (105 to 189 atoms): 47 to 143 s each on 16 vCPUs (AMD EPYC, Intel Xeon).", "HSE06-D3(BJ) single point, with a search for lower electronic states, 8 runs (105 to 189 atoms): 172 to 791 s each on 16 vCPUs (AMD EPYC, Intel Xeon).", "rev-vdW-DF2 single point of a molecule in the DFT code, with a search for lower electronic states, 2 runs (3 to 15 atoms): 24 to 40 s each on 8 vCPUs (AMD EPYC, Intel Xeon).", "optB88-vdW single point of a molecule in the DFT code, with a search for lower electronic states, 2 runs (3 to 15 atoms): 21 to 46 s each on 8 vCPUs (AMD EPYC, Intel Xeon).", "HSE06-D3(BJ) single point of a molecule in the DFT code, with a search for lower electronic states, 2 runs (3 to 15 atoms): 27 to 50 s each on 8 vCPUs (AMD EPYC, Intel Xeon)."]}